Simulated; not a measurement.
{"formula": "LaMg3Ag4", "space_group": "R-3m", "property": "plasma frequency and Fermi velocity", "method": {"name": "r²SCAN", "program": "The DFT code and BoltzTraP2 26.3.1", "known_error": "In our tests on 28 metals, its plasma frequencies missed the measured ones by 13% in the median and were mostly too high, most of all in the magnets Fe and FeSn, at 1.7 and 2.6 times the measured."}, "notes": ["BoltzTraP2 interpolated the bands from 396 irreducible k-points. The sums over the Fermi surface are at 300 K, without spin–orbit coupling. The plasma frequency is Drude's, unscreened. All electrons are taken to have one mean free path λ, which isn't calculated. Correlations that make electrons heavier are left out."], "values": {"plasma_frequency_eV": 4.92, "rms_fermi_velocity_1e5_m_per_s": 5.52, "resistivity_times_mean_free_path_1e-16_ohm_m2": 12.6, "lowest_plasma_frequency_eV": 4.19, "highest_plasma_frequency_eV": 5.25, "resistivity_times_mean_free_path_along_best_axis_1e-16_ohm_m2": 11.5, "resistivity_times_mean_free_path_along_worst_axis_1e-16_ohm_m2": 15.7}, "structure": {"cell": {"a": 4.698, "c": 26.891}, "sites": [["La", "3a", 0, 0, 0], ["Mg", "3b", 0, 0, 0.5], ["Mg", "6c", 0, 0, 0.2383], ["Ag", "6c", 0, 0, 0.1282], ["Ag", "6c", 0, 0, 0.3997]], "relaxed_in": "r²SCAN", "starting_structure": "a calculated one from the Alexandria database"}, "ground_state": {"method": "r²SCAN", "program": "dft", "energy_above_hull_meV_per_atom": 53, "magnetic_order": "none"}, "notes_on_the_results": {"notes": ["The plasma frequency is 5.25 eV in the ab plane and 4.19 along c, with a root mean square of 4.92. On their own k-mesh, these sums have 0.65 states per eV and atom at the Fermi level.", "The resistivity times λ is 11.5 × 10⁻¹⁶ Ω m² in the ab plane and 15.7 along c, with a harmonic mean of 12.6."]}, "run_times": {"this_property": ["r²SCAN single point with band energies (8 atoms, 338 k-points, bands at 58 k-points): 13 s on 4 vCPUs (AMD EPYC).", "r²SCAN single point with band energies, 4 runs (8 atoms, 338 k-points): from 8 s (bands at 144 k-points) to 16 s (bands at 396 k-points) on 16 vCPUs (AMD EPYC), summing to 51 s.", "BoltzTraP2, band interpolation and Boltzmann transport, 3 runs (8 atoms, 6 bands): from 5 s (58 irreducible k-points) to 9 s (396 irreducible k-points) on 4 vCPUs (AMD EPYC), summing to 19 s.", "Together these used 16 vCPU-minutes."]}}